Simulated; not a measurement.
{"formula": "K2MgPu3O12", "space_group": "P-1", "property": "Bader charges", "method": {"name": "r²SCAN+U (U = 1 eV on Pu), with Bader's analysis of the density", "program": "our DFT code", "known_error": "In our tests on over 100 crystals, our DFT code's and VASP's mean charges of an element differed by 0.01 e in the median, and by about 0.3 e at most, in perchlorates, where our DFT code's match a calculation with all the electrons."}, "notes": ["Sites are numbered by element in the order of the structure's list, and are given only where an element's atoms differ by 0.05 e or more.", "A Bader charge is not an oxidation state: in a salt it's usually smaller, and in an alloy it also counts how the atoms share the space.", "Our own script averages the atoms' charges, and gives any maximum of the density on a bond between two like atoms of a non-metal or metalloid to those atoms.", "The values leave out spin–orbit coupling.", "The remaining notes are on the crystal's structure and ground state.", "With spin–orbit coupling a gap in r²SCAN+U is usually too narrow, so it needn't be nearer the real one than the gap without.", "r²SCAN+U can choose the wrong magnetic order, or give one to a crystal that really has none.", "With a U, an order of the f orbitals can distort a crystal far more than it really does."], "caution": "The crystal's structure or ground state is in some doubt; see the notes after the results.", "values": {"mean_charges_e": {"K": 0.92, "Mg": 1.78, "Pu": 2.78, "O": -1.0}, "charges_of_unlike_sites_e": {"Pu1": 2.8, "Pu2": 2.81, "Pu3": 2.73, "O1": -0.99, "O2": -1.02, "O3": -0.97, "O4": -1.01, "O5": -1.03, "O6": -0.97}, "mean_basin_volumes_Å3": {"K": 23.1, "Mg": 4.6, "Pu": 13.5, "O": 16.5}}, "structure": {"cell": {"a": 7.297, "b": 7.353, "c": 7.366, "alpha": 65.14, "beta": 64.46, "gamma": 64.65}, "sites": [["K", "2i", 0.3194, 0.4999, 0.3295], ["Mg", "1a", 0, 0, 0], ["Pu", "1b", 0, 0, 0.5], ["Pu", "1c", 0, 0.5, 0], ["Pu", "1d", 0.5, 0, 0], ["O", "2i", 0.0475, 0.6879, 0.0695], ["O", "2i", 0.0499, 0.6897, 0.6706], ["O", "2i", 0.0614, 0.0579, 0.6845], ["O", "2i", 0.3054, 0.3503, 0.9348], ["O", "2i", 0.3238, 0.9189, 0.3205], ["O", "2i", 0.3245, 0.9221, 0.9491]], "relaxed_in": "r²SCAN+U (U = 1 eV on Pu)", "starting_structure": "a calculated one from the Alexandria database"}, "ground_state": {"method": "r²SCAN+U", "program": "our DFT code", "energy_above_hull_meV_per_atom": 111, "magnetic_order": "ferrimagnetic", "kind_of_order_is_decided_in_this_method": false}, "notes_on_the_results": {"notes": ["The basins leave out 6% of the cell, where the density is under 0.001 electrons per bohr³.", "The remaining notes are on the crystal's structure and ground state.", "The crystal's relaxation began in space group R-3m with 18 atoms in the primitive cell, and didn't keep that symmetry.", "The ground state's moments on plutonium are the spins alone, without the orbital moments that spin–orbit coupling brings. The real moments on plutonium, and their order, may be quite different, or they may vanish.", "The magnetic order is undecided, since the lowest states are too close to rank with confidence."]}, "run_times": {"this_property": ["Our DFT code, r²SCAN+U single point with Bader charges (18 atoms, 144 k-points, spin-polarised): 86 s on 16 vCPUs (Intel Xeon)."]}}